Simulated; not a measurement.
{"formula": "Sc2Rh3Ir3B4", "space_group": "P2/m", "property": "Bader charges", "method": {"name": "r²SCAN, with Bader's analysis of the density", "program": "our DFT code", "known_error": "In our tests on over 100 crystals, our DFT code's and VASP's mean charges of an element differed by 0.01 e in the median, and by about 0.3 e at most, in perchlorates, where our DFT code's match a calculation with all the electrons."}, "notes": ["A Bader charge is not an oxidation state: in a salt it's usually smaller, and in an alloy it also counts how the atoms share the space.", "Our own script averages the atoms' charges, and gives any maximum of the density on a bond between two like atoms of a non-metal or metalloid to those atoms.", "Electrons between the atoms, as in an electride, count as an atom's unless the density has a maximum there.", "The values leave out spin–orbit coupling.", "The remaining notes are on the crystal's structure and ground state.", "r²SCAN can give a metal moments that are too large, or that the real one lacks, and can choose the wrong order."], "caution": "The crystal's structure or ground state is in some doubt; see the notes after the results.", "structure": {"cell": {"a": 5.479, "b": 2.913, "c": 9.543, "beta": 90.17}, "sites": [["Sc", "2m", 0.2513, 0, 0.2519], ["Rh", "1b", 0, 0.5, 0], ["Rh", "1e", 0.5, 0.5, 0], ["Rh", "1f", 0, 0.5, 0.5], ["Ir", "1h", 0.5, 0.5, 0.5], ["Ir", "2n", 0.2473, 0.5, 0.7508], ["B", "2m", 0.2482, 0, 0.5839], ["B", "2m", 0.2498, 0, 0.918]], "relaxed_in": "r²SCAN", "starting_structure": "a calculated one, made by putting other elements into a structure from the Materials Project or the Crystallography Open Database and relaxing it with the learned potential PET-OMat"}, "values": {"mean_charges_e": {"Sc": 1.58, "Rh": -0.43, "Ir": -0.69, "B": 0.05}, "mean_basin_volumes_Å3": {"Sc": 11.4, "Rh": 16.0, "Ir": 18.0, "B": 6.8}}, "ground_state": {"method": "r²SCAN", "program": "our DFT code", "energy_above_hull_meV_per_atom": 51, "magnetic_order": "antiferromagnetic", "kind_of_order_is_decided_in_this_method": false}, "notes_on_the_results": {"notes": ["The remaining notes are on the crystal's structure and ground state.", "The magnetic order is undecided, since the lowest states are too close to rank with confidence."]}, "run_times": {"this_property": ["Our DFT code, r²SCAN single point with Bader charges (12 atoms, 576 k-points, spin-polarised): 82 s on 16 vCPUs (AMD EPYC)."]}}